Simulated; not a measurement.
{"series": "Mo through openings in monolayer 1H-NbS₂", "what_changes": "the opening", "about": "These values are gathered from the members' own records, and the series may have further members that aren't given here. A pair of members is compared in the methods that have both. The methods disagree on it if two put it in opposite orders, each by more than any stated margin, and it's otherwise too close to tell if one is within that margin. Signs are counted likewise. A percentage is null where the mean size is within the margin. Agreement between methods doesn't show that they're right.", "quantities": [{"quantity": "the barrier for one neutral atom to pass through, from where it lands on the upper face (0 where it falls into the opening; a low one can hide a deep trap, as it leaves out the energy to get away), in eV", "methods_and_checks": ["Plane-wave PAW DFT in our DFT code, on a neutral, free-standing sheet. r²SCAN+rVV10 (in TaS₂ and NbS₂, rev-vdW-DF2) relaxed the minima and paths, which the learned potential PET-MAD-S 1.6 proposed, and the other functionals are single points at its structures. The barriers are unchecked, as we found no measured one for a metal's passage through a known opening. Against related measurements, mostly on supported sheets or bulk crystals, r²SCAN+rVV10 missed two of our marks. Taking a top under the free atom's energy plus 0.3 eV as passable, it gave 4 of 5 reported outcomes (3 of them inferred with DFT's help), but not the only one that was blocked, Au at bilayer silica. For K on graphene it gave a binding 46% (0.46 eV) stronger, and a height just over 7% lower, than those on graphite, against marks of 25% and 7%. It met our marks on 6 bond lengths in graphene's holes (1.2% off on average; 4 are EXAFS fits of N-doped carbon powders) and on adatoms' sites and magnetism (5 of 6 right, but not Co's site). The search can miss a lower path or minimum. A second one, with other random starts and twice the effort, moved 5 of 58 random cases' barriers by over 0.1 eV: one down by 0.4 eV (53%), and four up by 8 to 14%. Another learned potential led DFT to a barrier over 0.1 eV lower in 2 of 27 (by 4 to 5%), and to such a deeper minimum in 1 of 28 (by 7% of its binding). Cells about twice as large moved 10 barriers by 0.05 eV on average (1.5% of their mean, but 45% of the smallest), and their binding energies by up to 7%, though the cases that depend most on the k-mesh weren't among them. In 4 cases VASP, on the same structures, differed by up to 0.02 eV in the barrier (at most 8%) and up to 0.13 eV in the binding energy (29% of that one)."], "members": [{"member": "no defect", "rev-vdW-DF2": 2.05, "r²SCAN+rVV10": 2.19, "RPBE": 1.9}, {"member": "one S vacancy in the upper face", "note": "A trap lies on the path, out of which the atom has to climb about 1.9 eV in rev-vdW-DF2, more than the barrier from above. On the way from below the atom meets a trap, out of which it has to climb about 1.9 eV in rev-vdW-DF2, more than the barrier from that side.", "rev-vdW-DF2": 1.47, "r²SCAN+rVV10": 1.67, "RPBE": 1.53}, {"member": "two S vacancies, one in each face and as close as they can be", "rev-vdW-DF2": 2.01, "r²SCAN+rVV10": 2.31, "RPBE": 2.1}], "agreement": {"margin": 0.1, "all methods": {"on_each_member's_sign": {"agree": 3, "disagree": 0}, "on_each_pair's_order": {"agree": 2, "disagree": 0, "too_close_to_tell": 1}}, "r²SCAN+rVV10 against rev-vdW-DF2": {"on_each_member's_sign": {"agree": 3, "disagree": 0}, "on_each_pair's_order": {"agree": 2, "disagree": 0, "too_close_to_tell": 1}, "mean_difference": 0.213, "mean_absolute_difference_as_percent_of_the_mean_size": 11.6, "mean_absolute_difference_in_changes_between_members_as_percent_of_their_mean_size": 27.6}, "RPBE against rev-vdW-DF2": {"on_each_member's_sign": {"agree": 3, "disagree": 0}, "on_each_pair's_order": {"agree": 2, "disagree": 0, "too_close_to_tell": 1}, "mean_difference": 0.0, "mean_absolute_difference_as_percent_of_the_mean_size": 5.4, "mean_absolute_difference_in_changes_between_members_as_percent_of_their_mean_size": 41.4}}}, {"quantity": "the atom's binding energy in the deepest minimum that was found at the opening with the sheet's atoms in their places, from the free atom (positive where it binds), in eV", "methods_and_checks": ["Plane-wave PAW DFT in our DFT code, on a neutral, free-standing sheet. r²SCAN+rVV10 (in TaS₂ and NbS₂, rev-vdW-DF2) relaxed the minima and paths, which the learned potential PET-MAD-S 1.6 proposed, and the other functionals are single points at its structures. The barriers are unchecked, as we found no measured one for a metal's passage through a known opening. Against related measurements, mostly on supported sheets or bulk crystals, r²SCAN+rVV10 missed two of our marks. Taking a top under the free atom's energy plus 0.3 eV as passable, it gave 4 of 5 reported outcomes (3 of them inferred with DFT's help), but not the only one that was blocked, Au at bilayer silica. For K on graphene it gave a binding 46% (0.46 eV) stronger, and a height just over 7% lower, than those on graphite, against marks of 25% and 7%. It met our marks on 6 bond lengths in graphene's holes (1.2% off on average; 4 are EXAFS fits of N-doped carbon powders) and on adatoms' sites and magnetism (5 of 6 right, but not Co's site). The search can miss a lower path or minimum. A second one, with other random starts and twice the effort, moved 5 of 58 random cases' barriers by over 0.1 eV: one down by 0.4 eV (53%), and four up by 8 to 14%. Another learned potential led DFT to a barrier over 0.1 eV lower in 2 of 27 (by 4 to 5%), and to such a deeper minimum in 1 of 28 (by 7% of its binding). Cells about twice as large moved 10 barriers by 0.05 eV on average (1.5% of their mean, but 45% of the smallest), and their binding energies by up to 7%, though the cases that depend most on the k-mesh weren't among them. In 4 cases VASP, on the same structures, differed by up to 0.02 eV in the barrier (at most 8%) and up to 0.13 eV in the binding energy (29% of that one)."], "members": [{"member": "no defect", "rev-vdW-DF2": 5.71, "r²SCAN+rVV10": 4.38, "RPBE": 4.52}, {"member": "one S vacancy in the upper face", "rev-vdW-DF2": 5.4, "r²SCAN+rVV10": 4.56, "RPBE": 4.23}, {"member": "two S vacancies, one in each face and as close as they can be", "rev-vdW-DF2": 5.8, "r²SCAN+rVV10": 5.0, "RPBE": 4.67}], "agreement": {"margin": 0.1, "all methods": {"on_each_member's_sign": {"agree": 3, "disagree": 0}, "on_each_pair's_order": {"agree": 1, "disagree": 1, "too_close_to_tell": 1}}, "r²SCAN+rVV10 against rev-vdW-DF2": {"on_each_member's_sign": {"agree": 3, "disagree": 0}, "on_each_pair's_order": {"agree": 1, "disagree": 1, "too_close_to_tell": 1}, "mean_difference": -0.99, "mean_absolute_difference_as_percent_of_the_mean_size": 17.6, "mean_absolute_difference_in_changes_between_members_as_percent_of_their_mean_size": 132.5}, "RPBE against rev-vdW-DF2": {"on_each_member's_sign": {"agree": 3, "disagree": 0}, "on_each_pair's_order": {"agree": 2, "disagree": 0, "too_close_to_tell": 1}, "mean_difference": -1.16, "mean_absolute_difference_as_percent_of_the_mean_size": 20.6, "mean_absolute_difference_in_changes_between_members_as_percent_of_their_mean_size": 15.0}}}]}